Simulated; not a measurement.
{"fragment": "SiF", "formula": "SiF", "face": "MnP-type RhSi(011)", "about": "Part of a network of reactions for the thermal atomic layer deposition of RhSi on itself. The slab was cut from the crystal at rev-vdW-DF2's lattice (a = 5.570, b = 3.107, c = 6.393 Å), and is 7.0 Å thick, with its lowest 50% of atoms held and Si outermost. In rev-vdW-DF2 it had the lowest surface energy of 38 endings of 9 low-index faces that aren't polar, each in its smallest cell, at chemical potentials midway between those of the film's equilibria with its two neighbouring solids. In rev-vdW-DF2's tests of this slab with Cl, CO and an adatom, a finer k-mesh than the energies' moved an energy of adsorption by up to 0.02 eV (1.2%), and more held layers by 0.05 eV (3.8%), where the percentages are of those energies' mean size. The film is taken to be this form of the crystal, though it may grow in another, or be amorphous.", "method": "Plane-wave PAW DFT. rev-vdW-DF2 made the structures and vibrations, from starts that learned potentials proposed, and r²SCAN+rVV10, optB88-vdW and RPBE are single points on those structures. optB88-vdW is close kin to rev-vdW-DF2, so their agreement shows little, and RPBE has no dispersion, so it binds large fragments too weakly. A star marks what is adsorbed. Each fragment is alone in its cell on a clean face, where a film that grows is crowded and rough. Energies are electronic, with no zero-point energy unless they say so. The slab is Rh48Si48, with its lowest 48 atoms held, in a cell of 1.58 nm² by 22.5 Å, with a dipole correction. Its k-mesh is 2×2 shifted for structures and 2×2 shifted for energies, which are extrapolated from a Gaussian smearing of 0.2 eV. Each energy had a search for lower electronic states. rev-vdW-DF2's also tested for a magnet, and the other methods have spin only where it found one. Free molecules and solids were relaxed in rev-vdW-DF2 too, in cells and meshes of their own, and each method has one cutoff for them and the slab. Atoms count as bonded within 1.22 times the sum of their covalent radii plus 0.1 Å, and hollows of different stacking aren't told apart. Wavenumbers are with the slab held still, so by the reduced mass the stretch of a bond to one of its atoms is too low, by up to about half where that atom is much the lighter.", "search": "The learned potential PET-MAD relaxed 40 starts, which were made by docking it at random sites. It then tried 16 changes to the lowest. Another learned potential relaxed 48 more starts. DFT relaxed 4 of the proposed structures.", "known_errors": ["Against 9 binding energies of H, O and small molecules on Ru, Rh and Ir, derived from measurements, the mean absolute error was 0.33 eV (29% of the mean size) in rev-vdW-DF2, 0.49 (43%) in r²SCAN+rVV10, 0.33 (29%) in optB88-vdW and 0.29 (25%) in RPBE. In rev-vdW-DF2, all of them were too strong. RPBE's error is mostly that of NH₃ and two alkanes, which it binds too weakly or not at all. In rev-vdW-DF2, 7 differences between them of over 0.2 eV (0.61 on average) were 25% off, and 100% had the right sign. So rev-vdW-DF2 missed our pass mark (0.2 eV and 25%, with differences under 50% off and 85% right in sign). Trends between faces are barely tested. No measured case had a halogen, a precursor or a large ligand, or was on Mo or a compound.", "A random 75 early fragments were searched again, about three times as hard and from another seed. In rev-vdW-DF2 that found a state over 0.1 eV lower (3% of a mean formation energy) in 6 of them, by at most 0.8 eV. The larger ones among them had had about 50 to 65 starts on PET-MAD, where later ones have 112."], "first_starts_that_became_something_else_on_PET-MAD": {"F* + Si*": 6}, "formation_energy_eV": {"reaction": "HF(g) + SiH4(g) → SiF* + 2.5 H2(g)", "rev-vdW-DF2": -1.85, "r²SCAN+rVV10": -1.86, "optB88-vdW": -1.81, "RPBE": -1.48, "range": "0.38 eV, 22% of their mean size (0.05 eV without RPBE)", "signs": "agree"}, "in_rev-vdW-DF2": {"bonded": "Si to 3 Rh and 2 Si", "bonds_to_the_slab_Å": {"Si2–Rh(s)": [2.4, 2.49, 2.58], "Si2–Si(s)": [2.52, 2.58]}, "own_bonds_Å": {"F1–Si2": 1.61}, "bader_charge_e": 0.35, "bader_charges_e": {"F1": -0.86, "Si2": 1.21}, "work_function_eV": {"clean": 4.84, "with_it": 4.98}, "d_band_centre_of_the_bonded_atoms_when_clean_eV": -2.06, "largest_move_of_a_slab_atom_Å": 0.24, "wavenumbers_cm-1": "93 107 188 207 231 826", "poses_and_their_eV_above_it_on_the_structures_mesh": [["Si to 3 Rh and 2 Si", 0.0], ["Si to 2 Rh and 2 Si", 0.15], ["Si to 2 Rh", 0.4]], "structure_Å": "F1 0.00 0.00 2.54; Si2 -0.01 0.08 0.92; Si(s) -0.12 0.44 -1.57; Rh(s) 0.52 -1.75 -0.55; Rh(s) -2.06 -0.72 -0.43; Rh(s) 2.03 0.75 -0.35; Si(s) -1.93 1.60 0.11"}, "run_times": ["a search for a fragment's poses with the learned potential PET-MAD (98 atoms): 159 s on 16 vCPUs (AMD EPYC).", "relaxations with a learned potential, and not DFT (98 atoms): 3 s on one shared H100.", "rev-vdW-DF2 relaxation of a slab, 5 runs (96 to 98 atoms): 34 to 358 s each on 16 vCPUs (AMD EPYC, Intel Xeon).", "rev-vdW-DF2 single point on a slab, with a search for lower electronic states, 3 runs (96 to 98 atoms): 20 to 249 s each on 16 vCPUs (AMD EPYC).", "r²SCAN+rVV10 single point on a slab, with a search for lower electronic states, 2 runs (96 to 98 atoms): 98 to 111 s each on 16 vCPUs (AMD EPYC).", "optB88-vdW single point on a slab, with a search for lower electronic states, 2 runs (96 to 98 atoms): 34 to 90 s each on 16 vCPUs (AMD EPYC, Intel Xeon).", "RPBE single point on a slab, with a search for lower electronic states, 2 runs (96 to 98 atoms): 19 to 24 s each on 16 vCPUs (AMD EPYC).", "rev-vdW-DF2 force constants of an adsorbate by finite differences in the DFT code (98 atoms): 251 s on 16 vCPUs (AMD EPYC)."]}